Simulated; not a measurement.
{"formula": "KGdTeSe", "space_group": "R3m", "property": "magnetocrystalline anisotropy and orbital moments", "method": {"name": "r²SCAN with spin–orbit coupling, in the projected form, by second variation, and then self-consistently", "program": "dft", "known_error": "On insulators of Gd and Eu in our tests, the results that passed our checks missed the measured anisotropy by up to 0.4 meV for each such atom. r²SCAN has no unique form for spins that can tilt. On 60 random magnets with small cells, in the DFT code but with older PAW data and coarser k-meshes, the spin–orbit part in its multicollinear form, which we trust less, differed from the projected form's by a median of 21%, and had the other sign for 6."}, "notes": ["These values belong to the calculated collinear order, which may well not be the real one, and another order would have others.", "A half-filled f shell has next to no orbital moment, so its own anisotropy is small. In our tests on gadolinium and on compounds of it and of europium, the results that passed our checks missed the measured anisotropy by up to 0.4 meV for each such atom in insulators, in r²SCAN, and by up to 1.8 in metals, in PBEsol.", "The anisotropy is for 0 K, and includes the dipolar energy. We haven't tested the orbital moments against measurements.", "The remaining notes are on the crystal's structure and ground state.", "The gap in r²SCAN+rVV10 is typically 20 to 30% too narrow, by our tests.", "With spin–orbit coupling a gap in r²SCAN+rVV10 is usually too narrow, so it needn't be nearer the real one than the gap without.", "r²SCAN+rVV10 can choose the wrong magnetic order, or give one to a crystal that really has none."], "values": {"anisotropy_constant_MJ_per_m3": 0.23, "anisotropy_energy_meV_per_magnetic_atom": 0.18, "easy_axis": "[2 1 −4]", "hard_axis": "[1 0.50 0.01]", "direction_is_clear_of_the_known_error": false, "orbital_moments_μB": {"spins along [2 1 −4]": {"Gd": 0.021}, "spins along b": {"Gd": 0.019}}}, "structure": {"cell": {"a": 4.352, "c": 23.537}, "sites": [["K", "3a", 0, 0, 0], ["Gd", "3a", 0, 0, 0.4893], ["Te", "3a", 0, 0, 0.233], ["Se", "3a", 0, 0, 0.7588]], "relaxed_in": "r²SCAN+rVV10", "starting_structure": "a calculated one from the Open Quantum Materials Database"}, "ground_state": {"method": "r²SCAN+rVV10", "program": "dft", "energy_above_hull_meV_per_atom": 13, "magnetic_order": "antiferromagnetic"}, "notes_on_the_results": {"notes": ["In the calculated order, spins are opposed in 2/3 of the Gd–Gd pairs at 4.35 Å. The real crystal's pattern can be another.", "Spin–orbit coupling is added to the collinear state by second variation, and then self-consistently. In r²SCAN the spin moments within atomic spheres are Gd ±7.00 μB. Without spin–orbit coupling, and on a rough k-mesh, the gap is about 1.8 eV. With the coupling, the narrowest in the self-consistent runs is 1.51 eV.", "The easiest direction comes out as [2 1 −4]. Spins along b cost 0.181 meV per magnetic atom more, and along [1 0.50 0.01], the hardest, 0.406. The barrier between the first two is K = 0.225 MJ/m³, to within about 0.006 from the k-points and their smearing. K is less than semilocal functionals can miss by for half-filled f shells, so which direction is easier isn't settled. The order has less symmetry than the crystal, and this is for the domain whose spins are reversed by the shortest step along [110] and kept by that along b.", "In meV per magnetic atom, the energy along b less that along [2 1 −4] is made of +0.229 from spin–orbit coupling in second variation, −0.012 from making it self-consistent and −0.036 from the dipolar fields between the atoms (without a sample's shape). Half the change in each element's spin–orbit energy is K +0.000, Gd +0.128, Te +0.076, Se +0.028. That splits what two elements cause together equally between them, and would add up to the first part if second order were exact.", "Orbital moments are means over a site's atoms, projected on orthogonalised (Löwdin) atomic orbitals, in second variation, and positive where parallel to the atom's spin.", "The dipolar part is summed over the spin density of the run without spin–orbit coupling. It leaves out each atom's field on itself, taking an atom to be all the points that lie nearest to it. With touching spheres as the atoms, it would be −0.035 meV per magnetic atom, in place of −0.036.", "In its projected form, r²SCAN sees the spin density only along the direction that is being tested, so a tilt of the spins away from that direction has no exchange field.", "The finest k-mesh has 288 points, with a smearing of 0.05 eV. The directions are compared by their free energies at that smearing. The PAW data and the cutoff, of 495 eV, are the defaults of the DFT code."]}, "run_times": {"this_property": ["r²SCAN single point (8 atoms, 36 k-points, spin-polarised): 54 s on 16 vCPUs (Intel Xeon).", "NumPy and SciPy, dipolar sum over the spin density: 4 s on 16 vCPUs (Intel Xeon).", "r²SCAN single point with force-theorem magnetic anisotropy, continued from the converged state, 2 runs (8 atoms, 36 k-points, spin-polarised): 21 s and 2.5 min (288-point k-mesh for the non-self-consistent bands) on 16 vCPUs (Intel Xeon).", "r²SCAN+SOC single point, 4 runs (8 atoms, 288 k-points, non-collinear): 85 s to 2.4 min each on 16 vCPUs (Intel Xeon), summing to 7.3 min.", "Together these used 3.0 vCPU-hours."]}}